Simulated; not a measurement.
{"material": "amorphous Si₅₉H₂₉C₁₂ at 2.250 g/cm³", "nominal_atomic_percent": {"C": 12.0, "H": 29.0, "Si": 59.0}, "how_its_cells_were_made": "Learned potentials (NEPs) cooled 6 melts of about 124 atoms (starting temperature 2600 to 3200 K) at 6.2 to 28 K/ps, at the stated density. Of several coolings of each, the amorphous one of lowest energy was annealed by the learned potential PET-MAD. The amorphous ones were 6 from NEP89. VASP, in r²SCAN+rVV10 without spin, then relaxed each glass's atoms at 0 K. Springs hindered gas molecules from forming while it was hot. The density is an input. So fast a quench leaves far more dangling bonds than a real film has, and the composition may really crystallise or unmix.", "caution": "Some of these results are doubtful; see the notes after them.", "remarks": ["Some of these results are doubtful; see the notes after them."], "cells": 6, "density": {"method": "It's an input.", "g_per_cm3": 2.25}, "pressure": {"method": "The static pressure at that density, in r²SCAN+rVV10 by our DFT code.", "known_error": "It was within 1.5 GPa of VASP's in 19 films. It depends on the quench, and isn't a prediction of a deposited film's stress.", "gpa": 4.7}, "thermal_conductivity": {"method": "Calculated by the harmonic theory of Allen and Feldman, in r²SCAN+rVV10 without spin, by our plane-wave PAW DFT code. That relaxed each cell's atoms again at its volume, to 0.003 eV/Å, and found its force constants by perturbation theory, at 500 eV and the k-point (¼, ¼, ¼). They were interpolated to 4×4×4 wavevectors, with the long-ranged forces of the Born charges. Those forces are left out in cells 2, 3, 4, 5 and 6, and the levels there are smeared by 0.05 eV. A mode's diffusivity sums its couplings to the others by the heat flux, and we gave that sum's delta function a Gaussian's standard deviation of 1.2 meV, which is four spacings of the lower half of the modes. The modes have Bose–Einstein statistics, and the structure is frozen at every temperature. Anharmonicity, the long free paths of sound waves, any electrons' heat and a film's interfaces are left out.", "known_error": "It failed its check, and can read far too low. For 17 films of silicon nitride, silicon and carbon at room temperature, it gave a median 0.7 of the measured value, and 0.4 to 1.0 for eight in ten. It told them apart no better than one constant does. Hydrogenated silicon came out at a third of the measured value, and a bulk diamond-like carbon at under a tenth. Three carbon films read 0.8 to 1.5 at room temperature, and 0.4 to 0.9 at 100 K.", "numerical_tests": "In tests on ten networks' cells, more k-points moved the value at 300 K by 1% or less, and the Born charges' forces by up to 3%. Twice the atoms raised silicon's by 11%. VASP's force constants, with our own sum, agreed within about 1% in one cell.", "cautions": ["Some of these results are doubtful; see the notes after them."], "at_300_k_w_per_m_k": 0.609, "its_standard_error_over_the_cells": 0.01, "by_cell_at_300_k_w_per_m_k": {"1": 0.616, "2": 0.665, "3": 0.592, "4": 0.609, "5": 0.612, "6": 0.558}, "thermal_diffusivity_at_300_k_mm2_per_s": 0.328, "by_temperature_w_per_m_k": {"100 K": 0.367, "150 K": 0.478, "200 K": 0.544, "250 K": 0.583, "300 K": 0.609, "400 K": 0.638, "500 K": 0.652, "600 K": 0.661}, "notes_on_the_results": {"cautions": ["In cells 1, 2, 3 and 4, halving or doubling the Gaussian changes the value at 100 K by 10 to 11%.", "Cell 3: Its response to a field was very uneven, or off by over 10% by the program's estimate, so it was run again without the field."]}}, "minimum_thermal_conductivity": {"method": "Cahill and Pohl's formula, for comparison, with the speeds of sound from Voigt's averages of VASP's r²SCAN+rVV10 elastic constants. For those a learned potential proposed how the ions follow a strain.", "known_error": "For 17 films, the value at 300 K was a median 0.75 of the measured one, and 0.55 to 1.5 for eight in ten. It told them apart no better than one constant does.", "longitudinal_and_transverse_speeds_km_per_s": [7.46, 4.11], "at_300_k_w_per_m_k": 1.2, "at_high_temperature_w_per_m_k": 1.5}, "thermodynamics": {"method": "Our harmonic sums over the same r²SCAN+rVV10 modes of our DFT code, at constant volume.", "known_error": "They weren't checked against measurements. They leave out anharmonicity, expansion, the glass transition and the configurational entropy.", "heat_capacity_j_per_g_k": {"100 K": 0.316, "150 K": 0.491, "200 K": 0.632, "250 K": 0.74, "300 K": 0.824, "400 K": 0.942, "500 K": 1.02, "600 K": 1.08}, "vibrational_entropy_at_300_k_j_per_k_and_mole_of_atoms": 14.8, "zero_point_energy_mev_per_atom": 131.0}, "vibrations": {"method": "Our sums over the same harmonic r²SCAN+rVV10 modes and Allen–Feldman diffusivities of our DFT code, with the cells pooled. A participation ratio is 1 where all atoms share a mode's energy equally.", "known_error": "They weren't checked against measurements. In four cells of various glasses, VASP's wavenumbers agreed within about 5 cm⁻¹ (root mean square). So small a cell describes the lowest band poorly, and overstates a localised mode's participation ratio.", "columns": ["per cent of the modes", "their mean diffusivity in mm²/s", "per cent of the conductivity at 300 K", "their mean participation ratio at Γ", "per cent of the infrared intensity at Γ, by the Born charges of cell 1"], "by_wavenumber_per_cm": {"0 to 200": [22.4, 0.573, 62.6, 0.39, 2.2], "200 to 400": [20.9, 0.321, 28.6, 0.33, 4.0], "400 to 600": [24.0, 0.102, 8.3, 0.21, 9.4], "600 to 800": [9.1, 0.02, 0.4, 0.06, 42.0], "800 to 1000": [3.9, 0.009, 0.0, 0.05, 19.5], "1000 to 1200": [3.1, 0.004, 0.0, 0.05, 2.2], "1200 to 1400": [3.5, 0.003, 0.0, 0.04, 0.5], "1400 to 1600": [3.4, 0.006, 0.0, 0.04, 0.6], "2000 to 2200": [2.1, 0.001, 0.0, 0.01, 16.3], "2200 to 2400": [0.8, 0.0, 0.0, 0.01, 1.5], "2800 to 3000": [1.5, 0.001, 0.0, 0.01, 1.0], "3000 to 3200": [5.1, 0.002, 0.0, 0.02, 0.9]}}, "notes_on_the_results": {"caution": ["Some or all of this glass's cells have partly unmixed, into domains about as wide as a cell. So the values can depend on the cell's size, and needn't be a uniform glass's."], "remarks": ["The cells together hold free molecules, which a real film might lose: 1 C3H8, 2 CH4."]}, "run_times": ["r²SCAN+rVV10 relaxation, perturbation theory with a field and Allen–Feldman sums in our DFT code, 2 runs (124 atoms): 1,540 to 1,591 s each on 16 vCPUs (AMD EPYC).", "r²SCAN+rVV10 relaxation, perturbation theory and Allen–Feldman sums in our DFT code, 5 runs (124 to 125 atoms): 1,334 to 1,424 s each on 16 vCPUs (AMD EPYC)."]}